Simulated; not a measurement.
{"formula": "Au5AlSn", "space_group": "C2/c", "property": "Mössbauer parameters", "of": {"nucleus": "197Au"}, "method": {"name": "r²SCAN", "program": "dft", "known_error": "Those of linear gold(I) were 11 to 38% too small, and those of square-planar gold(III) up to 1.9 mm/s off, most of all where the measured one is near zero."}, "notes": ["Spin–orbit coupling is left out, which can move the gradients at and beside Au and Sn. In our tests it moved some heavy elements' by next to nothing, and Bi's in Bi₂Se₃ by over half.", "Where the asymmetry is near 1, the signs and Vzz's axis say little.", "The line was fitted to shifts from −1.47 to +2.45 mm/s, so one outside that range may be further off."], "caution": "Some of these results are doubtful; see the notes after them.", "structure": {"cell": {"a": 6.676, "b": 12.338, "c": 6.821, "beta": 101.54}, "sites": [["Au", "4e", 0, 0.1715, 0.25], ["Au", "8f", 0.1163, 0.3703, 0.9432], ["Au", "8f", 0.1854, 0.1837, 0.669], ["Al", "4e", 0, 0.452, 0.25], ["Sn", "4a", 0, 0, 0]], "relaxed_in": "r²SCAN", "starting_structure": "a calculated one from the Alexandria database"}, "values": {"sites": {"Au1": {"isomer_shift_mm_per_s": null, "quadrupole_splitting_mm_per_s": 0.81, "Vzz_1e21_V_per_m2": 6.8, "asymmetry": 0.86, "Vzz_axis": "at 64° to its shortest bond (to Sn)"}, "Au2": {"isomer_shift_mm_per_s": null, "quadrupole_splitting_mm_per_s": -2.28, "Vzz_1e21_V_per_m2": -21.0, "asymmetry": 0.38, "Vzz_axis": "towards a neighbouring Au"}, "Au3": {"isomer_shift_mm_per_s": null, "quadrupole_splitting_mm_per_s": -0.94, "Vzz_1e21_V_per_m2": -8.04, "asymmetry": 0.82, "Vzz_axis": "towards a neighbouring Au"}}}, "ground_state": {"method": "r²SCAN", "program": "dft", "energy_above_hull_meV_per_atom": 91, "magnetic_order": "none"}, "notes_on_the_results": {"notes": ["The parameters are for atoms at rest. Velocities are for the γ ray of 77.3 keV. The splitting has the sign of eQVzz, for the ground level's tabulated quadrupole moment Q of +547 mb (Stone, IAEA, INDC(NDS)-0833, 2021). A site's number counts its element's sites in the structure's order.", "At Au1 the isomer shift comes out as +1.50 mm/s.", "At Au1, a coarser mesh of k-points changes the quadrupole splitting by 0.08 mm/s.", "At Au2 the isomer shift comes out as +3.00 mm/s.", "At Au3 the isomer shift comes out as +1.97 mm/s.", "At Au3, a coarser mesh of k-points changes the quadrupole splitting by 0.06 mm/s.", "By Löwdin's projections in the DFT code, Au1's d orbitals hold 9.71 electrons, and dxy + dx²−y² − (dxz + dyz)/2 − dz² is −0.04, with z along the axis of Vzz; Au2's d orbitals hold 9.68 electrons, and dxy + dx²−y² − (dxz + dyz)/2 − dz² is +0.03, with z along the axis of Vzz; Au3's d orbitals hold 9.71 electrons, and dxy + dx²−y² − (dxz + dyz)/2 − dz² is 0.00, with z along the axis of Vzz. These counts move charge from anions to cations, so they compare only between sites with like neighbours, and to about 0.03 electron. A positive imbalance makes Vzz more positive, but uneven p orbitals, which aren't counted, often outweigh it.", "The isomer shift is against a source in Pt, from the density at the nucleus by a straight line that is fitted to the measured shifts of 12 sites. It misses those by nearly a fifth of their range, so the shift isn't given as a value."]}, "run_times": {"this_property": ["r²SCAN single point with electric field gradients (14 atoms, 720 k-points): 64 s on 16 vCPUs (Intel Xeon).", "r²SCAN single point with electric field gradients on a coarser k-mesh as a check (14 atoms, 320 k-points): 87 s on 4 vCPUs (Intel Xeon).", "r²SCAN single point (14 atoms, 320 k-points): 36 s on 16 vCPUs (Intel Xeon).", "Together these used 32 vCPU-minutes."]}}